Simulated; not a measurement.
{"formula": "V12ZnGa3", "space_group": "Pmmm", "property": "electric field gradients and quadrupole couplings", "method": {"name": "r²SCAN", "program": "dft", "known_error": "In our tests on 74 crystals, none a known magnet or with a U, 83 quadrupole couplings lay typically 10% from the measured ones, but small ones can be far off, and in four salts with nearly degenerate d orbitals Fe's Mössbauer splittings were mostly 1.6 to 3 times too large."}, "notes": ["The gradients are for atoms at rest. Vzz is the tensor's principal value of largest size. A coupling is the size of eQVzz/h, for the isotope's tabulated quadrupole moment Q (Stone, IAEA, INDC(NDS)-0833, 2021). A site's number counts its element's sites in the structure's order.", "The gradients are those of the magnetic state, whose order, uneven filling of the orbitals or slight distortion can give a site a gradient or an asymmetry that the structure's symmetry forbids. Where it makes a site's atoms differ, the largest is given. An NQR line leaves out the hyperfine field of that order, which would split it.", "The remaining notes are on the crystal's structure and ground state.", "r²SCAN can give a metal moments that are too large, or that the real one lacks, and can choose the wrong order."], "caution": "Some of these results are doubtful; see the notes after them.", "structure": {"cell": {"a": 4.77, "b": 4.747, "c": 9.516}, "sites": [["V", "2m", 0, 0.2505, 0], ["V", "2n", 0, 0.2504, 0.5], ["V", "2s", 0.5, 0, 0.1233], ["V", "2s", 0.5, 0, 0.3731], ["V", "4x", 0.2507, 0.5, 0.2507], ["Zn", "1f", 0.5, 0.5, 0], ["Ga", "1h", 0.5, 0.5, 0.5], ["Ga", "2q", 0, 0, 0.2505]], "relaxed_in": "r²SCAN", "starting_structure": "a calculated one from the Alexandria database"}, "values": {"sites": {"V1": {"Vzz_1e21_V_per_m2": 2.69, "asymmetry": 0.17, "isotope": "51V", "quadrupole_coupling_size_MHz": 3.39, "highest_NQR_line_MHz": 0.723}, "V2": {"Vzz_1e21_V_per_m2": 2.87, "asymmetry": 0.03, "isotope": "51V", "quadrupole_coupling_size_MHz": 3.6, "highest_NQR_line_MHz": 0.772}, "V3": {"Vzz_1e21_V_per_m2": 2.87, "asymmetry": 0.15, "isotope": "51V", "quadrupole_coupling_size_MHz": 3.61, "highest_NQR_line_MHz": 0.772}, "V4": {"Vzz_1e21_V_per_m2": 2.14, "asymmetry": 0.11, "isotope": "51V", "quadrupole_coupling_size_MHz": 2.69, "highest_NQR_line_MHz": 0.575}, "V5": {"Vzz_1e21_V_per_m2": 2.29, "asymmetry": 0.08, "isotope": "51V", "quadrupole_coupling_size_MHz": 2.88, "highest_NQR_line_MHz": 0.617}, "Zn": {"Vzz_1e21_V_per_m2": -0.18, "asymmetry": 0.64, "isotope": "67Zn", "quadrupole_coupling_size_MHz": 0.517, "highest_NQR_line_MHz": 0.145}, "Ga1": {"Vzz_1e21_V_per_m2": -0.34, "asymmetry": 0.05, "Vzz_axis": "along c", "isotope": "69Ga", "quadrupole_coupling_size_MHz": 1.4, "highest_NQR_line_MHz": 0.698}, "Ga2": {"Vzz_1e21_V_per_m2": -0.14, "asymmetry": 0.58, "Vzz_axis": "along b", "isotope": "69Ga", "quadrupole_coupling_size_MHz": 0.572, "highest_NQR_line_MHz": 0.302}}}, "ground_state": {"method": "r²SCAN", "program": "dft", "energy_above_hull_meV_per_atom": 49, "magnetic_order": "ferromagnetic"}, "notes_on_the_results": {"notes": ["At Ga2, a coarser mesh of k-points changes the gradient by 12%.", "By Löwdin's projections, Ga1's p orbital along the axis of Vzz holds 0.99 electrons, and the two across it 0.98 each on average; Ga2's p orbital along the axis of Vzz holds 0.99 electrons, and the two across it 0.98 each on average. These counts move charge from anions to cations, so they compare only between sites with like neighbours, and to about 0.03 electron. In our tests an imbalance of under 0.2 electron followed the gradient poorly.", "At V1, V2, V3, V4, V5 and Zn, a coarser mesh of k-points may change the gradient by up to a quarter, or by 0.04 × 10²¹ V/m² where it is small."]}, "run_times": {"this_property": ["r²SCAN single point with electric field gradients, 2 runs (16 atoms, spin-polarised): 84 s (448 k-points) and 2.2 min (900 k-points) on 16 vCPUs (AMD EPYC).", "r²SCAN single point (16 atoms, 448 k-points, spin-polarised): 87 s on 16 vCPUs (AMD EPYC).", "Together these used 81 vCPU-minutes."]}}